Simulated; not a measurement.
{"formula": "Na3WO4Cl", "space_group": "P4/nmm", "property": "relaxed structure and ground state", "method": {"name": "LDA", "program": "dft", "in_general": "The crystal is relaxed with density functional theory in a plane-wave PAW code, using LDA, the local density approximation, with spin. DFT starts from a learned potential's guess (PET-MAD or PET-OMat) where that lies near the starting structure, and from the starting structure too where the guess goes far. A few collinear magnetic orders are tried wherever a moment survives, and the relaxation keeps the starting symmetry unless such an order lowers it. All this is at 0 K, for perfectly ordered crystals, without zero-point energy, spin–orbit coupling, a Hubbard U or long-range dispersion forces.", "caveats": ["Its PAW files were made for PBE, and in tests two programs' LDA formation energies typically differed by 0.01 eV per atom, and by 0.02 in oxides."]}, "structure": {"origin_choice": 2, "cell": {"a": 7.328, "c": 5.195}, "sites": [["Na", "2c", 0.25, 0.25, 0.3502], ["Na", "4d", 0, 0, 0], ["W", "2b", 0.75, 0.25, 0.5], ["O", "8i", 0.25, 0.5566, 0.2938], ["Cl", "2c", 0.25, 0.25, 0.8356]], "relaxed_in": "LDA", "starting_structure": "a measured one from the Crystallography Open Database", "before_relaxation": {"space_group": "P4/nmm", "origin_choice": 2, "cell": {"a": 7.518, "c": 5.36}, "sites": [["Na", "2c", 0.25, 0.25, 0.3603], ["Na", "4d", 0, 0, 0], ["W", "2b", 0.75, 0.25, 0.5], ["O", "8i", 0.25, 0.5611, 0.3019], ["Cl", "2c", 0.25, 0.25, 0.8435]]}}, "values": {"volume_Å3_per_atom": 15.5, "density_g_per_cm3": 4.19, "formation_energy_eV_per_atom": -2.278, "band_gap_eV": 4.6, "least_direct_gap_eV": 4.65, "magnetic_order": "none"}, "measured": ["Measured at an unlisted temperature: a = 7.518 Å and c = 5.360 Å (Han et al., Journal of Solid State Chemistry, 2016; COD 1561544). The relaxed volume is 7.9% smaller. In the measured cell, the relaxed fractional coordinates put every atom within 0.06 Å of its measured place."], "notes_on_the_results": {"notes": ["Relaxed Na₃WO₄Cl: space group P4/nmm, 18 atoms in the primitive cell, 15.50 Å³ per atom, 4.19 g/cm³", "Neighbours: Na1 has 4 O at 2.27 Å and 2 Cl at 2.52 and 2.67 Å [NaO₄Cl₂ octahedron, angles 83 to 97°]. Na2 has 4 O at 2.42 Å and 2 Cl at 2.73 Å [NaO₄Cl₂ octahedron, angles 79 to 101°]. W has 4 O at 1.78 Å [WO₄ tetrahedron]. O has 1 W at 1.78 Å and 3 Na (1 at 2.27 and 2 at 2.42 Å). Cl has 6 Na (1 at 2.52, 1 at 2.67 and 4 at 2.73 Å). The shortest Na–Na distance is 3.17 Å and Na–W 3.67 Å.", "Formation energy: −2.278 eV per atom, from bcc Na (space group Im-3m), bcc W (space group Im-3m), O₂ molecules and Cl₂ molecules.", "Magnetism: no moments survive from a start with parallel spins.", "Band gap (LDA): 4.60 eV, indirect, from R to Γ. The least direct gap is 4.65 eV, at Γ."]}, "run_times": {"this_calculation": ["LDA single point, 2 runs (18 atoms): 11 s (45 k-points, spin-polarised) and 15 s (175 k-points) on 4 vCPUs (Intel Xeon).", "LDA relaxation (18 atoms, 45 k-points, 5 steps): 14 s on 4 vCPUs (Intel Xeon).", "LDA single point with band energies, 2 runs (18 atoms, 48 k-points): 11 s (bands at 44 k-points) and 12 s (bands at 17 k-points) on 4 vCPUs.", "Together these used 4.2 vCPU-minutes."]}}